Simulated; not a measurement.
{"formula": "Y2ZrCu", "space_group": "P4/mmm", "property": "plasma frequency and Fermi velocity", "method": {"name": "r²SCAN", "program": "The DFT code and BoltzTraP2 26.3.1", "known_error": "In our tests on 28 metals, its plasma frequencies missed the measured ones by 13% in the median and were mostly too high, most of all in the magnets Fe and FeSn, at 1.7 and 2.6 times the measured."}, "notes": ["BoltzTraP2 interpolated the bands from 126 irreducible k-points. The sums over the Fermi surface are at 300 K, without spin–orbit coupling. The plasma frequency is Drude's, unscreened. All electrons are taken to have one mean free path λ, which isn't calculated. Correlations that make electrons heavier are left out.", "These are the figures of the magnetic order that is given, and can change much with that order."], "caution": "The crystal's structure or ground state is in some doubt; see the notes after the results.", "structure": {"cell": {"a": 3.394, "c": 8.368}, "sites": [["Y", "2g", 0, 0, 0.2853], ["Zr", "1c", 0.5, 0.5, 0], ["Cu", "1d", 0.5, 0.5, 0.5]], "relaxed_in": "r²SCAN", "starting_structure": "a calculated one from the Alexandria database"}, "values": {"plasma_frequency_eV": 3.44, "rms_fermi_velocity_1e5_m_per_s": 3.56, "resistivity_times_mean_free_path_1e-16_ohm_m2": 15.6, "lowest_plasma_frequency_eV": 3.21, "highest_plasma_frequency_eV": 3.55, "resistivity_times_mean_free_path_along_best_axis_1e-16_ohm_m2": 14.3, "resistivity_times_mean_free_path_along_worst_axis_1e-16_ohm_m2": 19.0}, "ground_state": {"method": "r²SCAN", "program": "dft", "energy_above_hull_meV_per_atom": 98, "magnetic_order": "antiferromagnetic", "kind_of_order_is_decided_in_this_method": false}, "notes_on_the_results": {"notes": ["The plasma frequency is 3.55 eV in the ab plane and 3.21 along c, with a root mean square of 3.44. On their own k-mesh, these sums have 0.86 states per eV and atom at the Fermi level.", "The resistivity times λ is 14.3 × 10⁻¹⁶ Ω m² in the ab plane and 19.0 along c, with a harmonic mean of 15.6.", "The remaining notes are on the crystal's structure and ground state.", "The magnetic order is undecided, since the lowest states are too close to rank with confidence. DFT often gives a metal weak moments that the real one lacks, so this one's may not be real."]}, "run_times": {"this_property": ["r²SCAN single point with band energies, 3 runs (8 atoms, 1,176 k-points, spin-polarised): from 25 s (bands at 50 k-points) to 52 s (bands at 320 k-points) on 16 vCPUs (Intel Xeon), summing to 2.1 min.", "BoltzTraP2, band interpolation and Boltzmann transport, 2 runs (8 atoms): 3 s (16 bands, 50 irreducible k-points) and 4 s (18 bands, 126 irreducible k-points) on 4 vCPUs (AMD EPYC).", "Together these used 34 vCPU-minutes."]}}